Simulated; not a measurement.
{"formula": "KTaB2O6", "space_group": "Pmn2_1", "property": "elastic stiffness", "method": {"name": "r²SCAN, from the stresses under small strains with the atoms relaxed, at 0 K", "program": "dft", "known_error": "In our tests of r²SCAN on semiconductors and insulators without moments, the bulk modulus was typically 6% from the measured one (167 crystals), and the shear modulus 4%, mostly too high (57)."}, "notes": ["The values leave out spin–orbit coupling.", "The remaining notes are on the crystal's structure and ground state.", "In a wide-gap oxide of Ti, V, Nb, Ta, Mo or W, the gap in r²SCAN is typically 0 to 15% below the measured edge of absorption, by our tests."], "caution": "Some of these results are doubtful; see the notes after them.", "structure": {"cell": {"a": 7.429, "b": 3.91, "c": 9.285}, "sites": [["K", "2a", 0, 0.0279, 0], ["Ta", "2a", 0, 0.3125, 0.3923], ["B", "4b", 0.1661, 0.5156, 0.6808], ["O", "2a", 0, 0.5433, 0.7513], ["O", "2a", 0, 0.8414, 0.3929], ["O", "4b", 0.1833, 0.3617, 0.5509], ["O", "4b", 0.191, 0.3407, 0.2478]], "relaxed_in": "r²SCAN", "starting_structure": "a calculated one from the Materials Project"}, "values": {"bulk_modulus_GPa": null, "shear_modulus_GPa": null, "young_modulus_GPa": null, "poisson_ratio": null, "elastically_stable": null, "elastic_constants_GPa": null, "density_g_per_cm3": 4.16}, "ground_state": {"method": "r²SCAN", "program": "dft", "energy_above_hull_meV_per_atom": 13, "magnetic_order": "none"}, "notes_on_the_results": {"notes": ["A strain of about 1% moves atoms by up to 0.46 Å, too far for the stresses to be taken as linear in it, so there are no reliable elastic constants. The crystal is very soft along that motion, or unstable. Atoms of the site O4, counting that element's sites in the structure's order, move furthest, one of them roughly along [10−1], under the strain ε₃ = +1%, ε₆ = −1.5% (x along a and y in the plane of a and b).", "A linear fit to the stresses all the same gives, in GPa, C₁₁ = 113, C₁₂ = 21.9, C₁₃ = 28.1, C₂₂ = 155, C₂₃ = 37.4, C₃₃ = 62.4, C₄₄ = 20.2, C₅₅ = 65.9, C₆₆ = −6.0 (atoms relaxed under strains of about 1%, x along a and y in the plane of a and b). By those the crystal would be mechanically unstable. These numbers may be far off, and don't count as results."]}, "run_times": {"this_property": ["r²SCAN relaxation in a fixed cell for the elastic constants, 6 runs (20 atoms, 72 k-points): from 70 s (7 steps) to 2.9 min (12 steps) on 4 vCPUs, summing to 11 min."]}}